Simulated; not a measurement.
{"formula": "Li2TaNbO6", "space_group": "R3", "property": "vacancy", "of": {"defect": "Li vacancy", "site": ["Li", "3a", 0, 0, 0], "charge": 0}, "method": {"name": "r²SCAN supercell, relaxed in a fixed cell", "program": "dft", "known_error": "In 25 pure metals the vacancy's energy was 0.3 eV from the measured one on average and up to 1.1 eV off, and five vacancies other than O's in compounds with a gap were 0.2 to 1.1 eV too low; no alloy or metallic compound was checked, and of magnetic compounds only two oxides, whose O vacancies were 0.3 and 0.9 eV too high."}, "notes": ["It is in a supercell of 80 atoms that repeats every 10.3 Å.", "In the compound the chemical potential of Li is at most its element's, and wherever it is lower, the vacancy costs less by as much.", "This functional tends to spread holes that may really be localised, with a distortion and a deep level, and no starting structure was made to localise one.", "Only the neutral defect was calculated, though in a crystal with a gap a charged one may cost less.", "An element's sites are numbered in the order in which the structure lists them.", "The values leave out spin–orbit coupling.", "The remaining notes are on the crystal's structure and ground state.", "In a wide-gap oxide of Ti, V, Nb, Ta, Mo or W, the gap in r²SCAN is typically 0 to 15% below the measured edge of absorption, by our tests."], "structure": {"cell": {"a": 5.136, "c": 13.84}, "sites": [["Li", "3a", 0, 0, 0], ["Li", "3a", 0, 0, 0.4965], ["Ta", "3a", 0, 0, 0.7152], ["Nb", "3a", 0, 0, 0.2159], ["O", "9b", 0.0456, 0.3437, 0.7814], ["O", "9b", 0.0466, 0.7029, 0.2817]], "relaxed_in": "r²SCAN", "starting_structure": "an ordered model of a disordered alloy, made by putting other elements into a structure from the Materials Project or the Crystallography Open Database and relaxing it with the learned potential PET-OMat"}, "values": {"formation_energy_with_its_atom_put_in_its_element_eV": 5.58, "the_same_with_no_atom_moved_eV": 5.89, "element_as": "bcc Li (space group Im-3m)", "change_of_net_moment_muB": 0.9}, "ground_state": {"method": "r²SCAN", "program": "dft", "energy_above_hull_meV_per_atom": 2, "magnetic_order": "none"}, "notes_on_the_results": {"notes": ["Of the sites that DFT relaxed, the cheapest is Li1.", "Relaxing moves the nearest atoms: 6 O by 0.09 Å outwards on average.", "The crystal's gap in r²SCAN is 4.07 eV, and the vacancy leaves 1.0 holes in the valence band or near it. Electrons or holes crowd the band of so small a cell, and an estimate of that, 0.02 eV, has been taken off the energy.", "A learned potential (PET-OMat) gave DFT its first guesses, and found no other low minimum by pushing the atoms around this vacancy. Also relaxed: Li2, 0.01 eV higher (its largest move is O's 0.14 Å)."]}, "run_times": {"this_property": ["The learned potential PET-OMat, relaxations of a supercell with a vacancy (79 atoms, 2 defect positions): 1.8 min on 16 vCPUs (AMD EPYC).", "r²SCAN relaxation in a fixed cell, 5 runs (2×2×2 k-mesh): from 17 s (80 atoms, 5 steps) to 49 s (79 atoms, spin-polarised, 9 steps) on 16 vCPUs (AMD EPYC), summing to 2.3 min.", "r²SCAN single point, 8 runs (79 atoms, spin-polarised): from 20 s (2×2×2 k-mesh) to 49 s (25 k-points) on 16 vCPUs (AMD EPYC), summing to 3.5 min.", "r²SCAN single point (10 atoms, 200 k-points): 12 s on 4 vCPUs (AMD EPYC).", "Together these used 2.1 vCPU-hours.", "Its runs, timed or not, include those on the perfect crystal, but not any shared ones behind its element's energy."]}}